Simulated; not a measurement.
{"material": "amorphous SiO₂/largely crystalline HfO₂ with an oxide layer of 75% Sr and 25% B", "family": "dipole layers between amorphous silica and largely crystalline hafnia", "design": {"dopant": "B", "codopant": "Sr", "share": 75}, "added_cations_1e14_per_cm2": {"B": 1.81, "Sr": 5.44}, "method": "Learned potentials made this structure. NEP89 quenched the two films, and PET-MAD relaxed them, and then, with every mass set to 25 u, melted the middle of the stack at 5000 K, held it at 3200 K for 4.5 ps, cooled it to 1400 K in 9 ps and then to 100 K, and relaxed it. r²SCAN at 500 eV (PAW, Γ point, dipole correction) then relaxed it for up to 12 steps, towards 0.12 eV/Å. Atoms tagged 0 stayed where the potentials put them, and those tagged 2 moved as one body. The undoped stacks' and crystalline oxides' values were calculated beforehand in the DFT code, with the same PAW files. A threshold shift is the vacuum step of a blank, which is the same stack with a layer of HfO₂, less this stack's.", "check_against_measurements": "This method missed its check: for six elements, differences between mean shifts were 0.32 V off, where 0.25 was allowed and predicting no change gives 0.44. That supports a large change's direction, and not its size. The other quantities are unchecked. No measured shift was compared for B. Measured with Sr alone, in other stacks: the most negative of five caps of unknown dose (Kirsch et al., Applied Physics Letters, 2008), whose shifts were 0.25 to 0.6 V in size (Sivasubramani et al., VLSI Symposium 2007).", "limits": "There is no silicon channel, gate metal or fixed charge, and the layer was put at the interface by hand. The potentials have no explicit long-range electrostatics. PET-MAD's energies favour large dipoles more than r²SCAN's do, so it probably exaggerates differences between layers. The slab's free faces can set its gap. The melt's height is fixed by an assumed volume for each oxide, which the added thickness mostly repeats.", "note": "This is one small glass. Its step scatters from glass to glass by 0.6 to 1.2 V, depending on the layer, so only the mean of many is a prediction. A state's shares are as the DFT code divides it among the atoms, and another division would give other shares.", "zero_of_the_shifts": "The blank only adds HfO₂ to HfO₂, which should shift nothing, yet its vacuum step lies 0.26 ± 0.05 V from that of the stack with no layer, for an unknown cause. So the zero of these shifts is unsure by about that much, and those from the blank were mostly more negative than the measured ones.", "threshold_shift_of_all_cells_V": {"mean": -0.932, "standard_error": 0.089, "cells": 127, "mean_from_the_stack_with_no_layer": -0.661}, "r2SCAN": {"vacuum_step_hafnia_less_silica_eV": 0.479, "slab_gap_eV": 3.656, "highest_filled_state_shares": {"O": 0.95, "Si": 0.0, "Hf": 0.04, "Sr": 0.0, "B": 0.0}, "lowest_empty_state_shares": {"O": 0.68, "Si": 0.26, "Hf": 0.01, "Sr": 0.03, "B": 0.01}, "threshold_shift_V": -1.901, "largest_force_left_eV_per_angstrom": 0.118, "dopants": {"B": {"effective_coordination_number": 2.48, "oxygen_bond_angstrom": 1.317, "share_of_its_oxygens_on_Si": 0.2, "share_of_its_oxygens_on_Hf": 0.6}, "Sr": {"effective_coordination_number": 5.01, "oxygen_bond_angstrom": 2.53, "share_of_its_oxygens_on_Si": 0.35, "share_of_its_oxygens_on_Hf": 0.74}}, "Si_O_Si_bridges": 44, "oxygens_on_one_Si": 8, "O_O_bonds": 0}, "structure_from_the_learned_potentials": {"cell_angstrom": [10.5, 10.5, 29.0], "elements": "O O Si O O O O O O Si Si O Si Si Si O O O Si O O O Si O O O Si Si O O Si O O O Si O Si O O Si O O O O O Si O Si O Si Si O O Si Si Si O O O O O Si O O O O Si Si O O O O Hf Hf O Hf O O Hf O Hf O O Hf Hf O Hf O Hf O O O O O O Hf O O O O O Hf O Hf O O Hf Hf O O Hf O O O O O O O O O Hf O O O O Hf O O Hf Hf Hf O O Hf O Hf Hf O O O O O Hf O O Sr Sr O O B O B O Sr Sr O Sr O O Sr O", "tags": "10000100011111010100010000011110100100011101110110011100100100010010101011121212111122212122221111112211112121212221212212112212111122222222112211111111111111111", "positions_angstrom": [[5.206, 4.443, 10.25], [2.27, 1.735, 8.459], [4.449, 5.534, 6.261], [8.019, 7.15, 5.268], [8.524, 3.012, 6.493], [0.533, 4.656, 10.543], [5.318, 6.712, 5.52], [0.569, 9.319, 8.708], [6.514, 10.289, 7.759], [4.356, 9.899, 10.015], [1.433, 7.432, 12.495], [5.616, 8.915, 9.657], [2.903, 1.612, 9.941], [5.733, 8.498, 15.519], [6.81, 8.898, 8.576], [4.164, 9.525, 11.602], [5.598, 1.404, 5.896], [8.336, 9.057, 9.246], [6.651, 0.181, 6.16], [6.735, 7.722, 7.466], [9.37, 0.597, 7.912], [8.309, 6.721, 12.749], [8.494, 4.187, 7.606], [1.124, 5.967, 8.384], [9.398, 8.479, 6.959], [2.342, 7.92, 7.237], [1.857, 1.486, 6.871], [9.724, 3.684, 10.288], [4.47, 1.015, 10.007], [4.826, 8.035, 16.719], [8.288, 5.046, 12.498], [7.057, 4.287, 8.306], [3.528, 4.601, 12.569], [2.818, 5.676, 6.167], [5.484, 4.293, 8.65], [1.467, 3.401, 13.736], [4.62, 2.615, 6.393], [8.17, 0.663, 5.724], [8.886, 5.684, 7.189], [4.416, 8.42, 12.764], [0.598, 8.653, 13.109], [1.173, 5.974, 13.179], [1.88, 10.378, 6.639], [3.017, 7.634, 12.84], [9.778, 2.282, 10.976], [1.364, 5.904, 9.988], [4.791, 5.529, 7.856], [2.246, 4.821, 13.621], [6.712, 5.035, 13.101], [1.972, 9.331, 7.872], [1.638, 6.504, 6.917], [8.498, 4.608, 10.966], [1.065, 7.263, 10.886], [3.732, 4.483, 10.948], [9.27, 1.555, 6.589], [6.573, 7.714, 5.846], [2.95, 5.694, 10.242], [0.367, 1.914, 6.312], [4.869, 4.063, 5.661], [5.825, 1.735, 13.221], [4.868, 2.918, 7.995], [9.285, 6.987, 6.307], [3.149, 9.836, 8.864], [7.947, 1.991, 14.545], [9.59, 3.572, 8.634], [6.321, 9.27, 5.374], [6.736, 6.68, 13.286], [9.541, 9.507, 8.215], [2.08, 0.778, 11.017], [3.066, 2.214, 6.074], [3.051, 3.07, 10.628], [0.346, 6.641, 5.916], [3.122, 3.98, 16.588], [8.482, 4.112, 19.522], [10.04, 0.684, 20.066], [3.099, 0.686, 22.194], [6.504, 0.403, 19.988], [8.349, 9.778, 21.716], [4.728, 1.558, 19.629], [6.598, 7.373, 23.729], [10.291, 2.04, 17.709], [8.404, 2.484, 18.352], [2.053, 5.216, 17.792], [2.637, 0.852, 16.747], [10.098, 5.934, 22.206], [3.095, 4.56, 23.679], [8.352, 3.269, 23.302], [4.835, 4.348, 17.462], [4.85, 8.521, 23.3], [7.643, 8.346, 18.892], [1.35, 7.05, 21.913], [4.847, 1.805, 21.909], [4.849, 7.052, 21.911], [3.097, 9.81, 23.662], [8.285, 5.356, 18.041], [8.402, 10.097, 19.506], [9.239, 4.308, 13.55], [1.068, 0.33, 17.975], [3.45, 2.231, 15.499], [10.117, 8.718, 19.594], [10.097, 7.372, 23.728], [3.099, 5.933, 22.206], [4.451, 0.959, 17.757], [1.757, 4.306, 19.529], [3.079, 0.523, 20.148], [9.087, 9.38, 15.474], [6.598, 5.936, 22.203], [0.334, 9.948, 14.744], [10.103, 2.12, 23.722], [2.678, 8.572, 18.863], [8.349, 8.524, 23.3], [10.416, 0.821, 13.394], [8.354, 4.528, 21.723], [1.353, 1.804, 21.904], [1.344, 9.776, 21.715], [0.489, 1.255, 15.758], [6.601, 9.816, 23.672], [3.226, 5.763, 20.102], [4.854, 9.777, 21.716], [10.104, 4.562, 23.68], [1.372, 9.755, 19.621], [3.099, 2.116, 23.729], [6.483, 5.845, 20.087], [1.885, 2.671, 17.59], [4.844, 4.526, 21.723], [4.848, 3.269, 23.304], [10.002, 5.749, 20.072], [6.599, 4.563, 23.674], [10.158, 2.625, 14.345], [4.964, 4.713, 19.508], [9.271, 7.103, 18.731], [6.167, 3.09, 19.532], [8.347, 7.053, 21.911], [10.101, 0.685, 22.196], [6.599, 2.123, 23.725], [1.349, 8.52, 23.3], [6.599, 0.687, 22.197], [3.101, 7.37, 23.732], [10.098, 9.814, 23.671], [8.35, 1.804, 21.909], [8.468, 0.135, 17.415], [10.465, 3.398, 19.277], [1.352, 3.269, 23.302], [1.349, 4.525, 21.72], [2.863, 5.262, 15.048], [9.072, 5.696, 15.741], [2.334, 7.458, 16.814], [3.453, 3.194, 19.712], [6.642, 7.246, 14.813], [6.917, 1.865, 13.802], [10.281, 7.199, 17.081], [8.142, 9.86, 16.313], [9.88, 3.414, 16.166], [6.558, 2.151, 16.941], [10.379, 0.066, 11.177], [5.62, 7.397, 12.364], [5.098, 8.364, 19.389], [2.191, 9.764, 15.524], [4.866, 9.069, 14.19], [3.366, 1.659, 13.058], [6.785, 9.686, 15.998]]}, "structure_after_r2SCAN": {"cell_angstrom": [10.5, 10.5, 29.0], "elements": "O O Si O O O O O O Si Si O Si Si Si O O O Si O O O Si O O O Si Si O O Si O O O Si O Si O O Si O O O O O Si O Si O Si Si O O Si Si Si O O O O O Si O O O O Si Si O O O O Hf Hf O Hf O O Hf O Hf O O Hf Hf O Hf O Hf O O O O O O Hf O O O O O Hf O Hf O O Hf Hf O O Hf O O O O O O O O O Hf O O O O Hf O O Hf Hf Hf O O Hf O Hf Hf O O O O O Hf O O Sr Sr O O B O B O Sr Sr O Sr O O Sr O", "tags": "10000100011111010100010000011110100100011101110110011100100100010010101011121212111122212122221111112211112121212221212212112212111122222222112211111111111111111", "positions_angstrom": [[5.212, 4.413, 10.245], [2.27, 1.735, 8.459], [4.449, 5.534, 6.261], [8.019, 7.15, 5.268], [8.524, 3.012, 6.493], [0.538, 4.594, 10.528], [5.318, 6.712, 5.52], [0.569, 9.319, 8.708], [6.514, 10.289, 7.759], [4.348, 9.87, 10.019], [1.419, 7.336, 12.454], [5.616, 8.902, 9.646], [2.895, 1.571, 9.941], [5.726, 8.341, 15.437], [6.81, 8.898, 8.576], [4.148, 9.455, 11.586], [5.598, 1.404, 5.896], [8.335, 9.054, 9.238], [6.651, 0.181, 6.16], [6.735, 7.722, 7.466], [9.37, 0.597, 7.912], [8.266, 6.588, 12.651], [8.494, 4.187, 7.606], [1.124, 5.967, 8.384], [9.398, 8.479, 6.959], [2.342, 7.92, 7.237], [1.857, 1.486, 6.871], [9.74, 3.613, 10.276], [4.468, 0.984, 10.017], [4.808, 7.844, 16.611], [8.249, 4.915, 12.424], [7.057, 4.287, 8.306], [3.525, 4.552, 12.54], [2.818, 5.676, 6.167], [5.484, 4.293, 8.65], [1.439, 3.274, 13.622], [4.62, 2.615, 6.393], [8.17, 0.663, 5.724], [8.886, 5.684, 7.189], [4.407, 8.304, 12.706], [0.581, 8.552, 13.046], [1.153, 5.871, 13.116], [1.88, 10.378, 6.639], [3.006, 7.53, 12.77], [9.818, 2.199, 10.928], [1.365, 5.843, 9.977], [4.791, 5.529, 7.856], [2.21, 4.698, 13.555], [6.67, 4.899, 13.01], [1.972, 9.331, 7.872], [1.638, 6.504, 6.917], [8.471, 4.496, 10.892], [1.058, 7.204, 10.844], [3.734, 4.431, 10.934], [9.27, 1.555, 6.589], [6.573, 7.714, 5.846], [2.952, 5.628, 10.202], [0.367, 1.914, 6.312], [4.869, 4.063, 5.661], [5.834, 1.488, 13.037], [4.868, 2.918, 7.995], [9.285, 6.987, 6.307], [3.149, 9.836, 8.864], [7.905, 1.835, 14.415], [9.59, 3.572, 8.634], [6.321, 9.27, 5.374], [6.696, 6.544, 13.189], [9.541, 9.507, 8.215], [2.069, 0.709, 10.988], [3.066, 2.214, 6.074], [3.049, 3.027, 10.607], [0.346, 6.641, 5.916], [3.095, 3.778, 16.482], [8.452, 3.942, 19.368], [10.04, 0.476, 19.856], [3.104, 0.429, 22.025], [6.505, 0.152, 19.827], [8.354, 9.521, 21.546], [4.738, 1.307, 19.479], [6.603, 7.116, 23.56], [10.275, 1.803, 17.65], [8.391, 2.31, 18.212], [2.022, 4.995, 17.664], [2.643, 0.65, 16.643], [10.104, 5.677, 22.036], [3.1, 4.302, 23.51], [8.357, 3.012, 23.133], [4.823, 4.14, 17.307], [4.855, 8.264, 23.131], [7.646, 8.13, 18.675], [1.355, 6.793, 21.744], [4.852, 1.547, 21.74], [4.854, 6.795, 21.742], [3.102, 9.553, 23.493], [8.281, 5.17, 17.857], [8.399, 9.849, 19.364], [9.205, 4.16, 13.449], [1.06, 0.067, 17.802], [3.422, 2.043, 15.38], [10.107, 8.49, 19.464], [10.102, 7.115, 23.559], [3.104, 5.676, 22.037], [4.467, 0.735, 17.598], [1.758, 4.044, 19.389], [3.078, 0.265, 19.966], [9.058, 9.155, 15.369], [6.603, 5.679, 22.034], [0.302, 9.808, 14.704], [10.108, 1.862, 23.553], [2.66, 8.318, 18.697], [8.354, 8.266, 23.131], [10.322, 0.657, 13.34], [8.359, 4.271, 21.554], [1.358, 1.546, 21.734], [1.349, 9.518, 21.546], [0.504, 1.109, 15.648], [6.606, 9.558, 23.503], [3.233, 5.514, 19.934], [4.859, 9.519, 21.547], [10.109, 4.305, 23.511], [1.374, 9.508, 19.46], [3.104, 1.859, 23.56], [6.543, 5.536, 19.918], [1.886, 2.447, 17.505], [4.849, 4.269, 21.554], [4.853, 3.012, 23.135], [9.98, 5.532, 19.902], [6.604, 4.305, 23.505], [10.135, 2.474, 14.261], [4.96, 4.465, 19.369], [9.279, 6.893, 18.563], [6.148, 2.834, 19.344], [8.352, 6.796, 21.742], [10.106, 0.427, 22.027], [6.604, 1.865, 23.556], [1.354, 8.262, 23.131], [6.604, 0.43, 22.028], [3.106, 7.113, 23.562], [10.103, 9.556, 23.502], [8.355, 1.546, 21.74], [8.481, -0.04, 17.287], [10.447, 3.18, 19.161], [1.357, 3.011, 23.132], [1.354, 4.267, 21.551], [2.819, 5.107, 14.986], [9.03, 5.523, 15.619], [2.315, 7.231, 16.649], [3.462, 2.943, 19.559], [6.606, 7.088, 14.715], [6.898, 1.658, 13.657], [10.296, 7.002, 16.916], [8.134, 9.669, 16.21], [9.844, 3.226, 16.06], [6.563, 1.993, 16.822], [10.366, -0.039, 11.164], [5.594, 7.278, 12.262], [5.08, 8.163, 19.22], [2.199, 9.6, 15.371], [4.873, 8.947, 14.119], [3.371, 1.458, 13.042], [6.771, 9.521, 15.904]]}, "run_times": ["melt and quench of 2 cells with the learned potential PET-MAD, 64 runs (161 atoms): 2,542 to 6,473 s each on 4 vCPUs (AMD EPYC, Intel Xeon).", "r²SCAN relaxation, 127 runs (161 atoms): 115 to 875 s each on 16 vCPUs (AMD EPYC, Intel Xeon).", "HSE06 single point, 4 runs (161 atoms): 391 to 465 s each on 16 vCPUs (AMD EPYC)."]}